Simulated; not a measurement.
{"formula": "Pd8Zn2P", "space_group": "P4/mmm", "property": "plasma frequency and Fermi velocity", "method": {"name": "r²SCAN", "program": "The DFT code and BoltzTraP2 26.3.1", "known_error": "In our tests on 28 metals, its plasma frequencies missed the measured ones by 13% in the median and were mostly too high, most of all in the magnets Fe and FeSn, at 1.7 and 2.6 times the measured."}, "notes": ["BoltzTraP2 interpolated the bands from 819 irreducible k-points. The sums over the Fermi surface are at 300 K, without spin–orbit coupling. The plasma frequency is Drude's, unscreened. All electrons are taken to have one mean free path λ, which isn't calculated. Correlations that make electrons heavier are left out."], "structure": {"cell": {"a": 3.884, "c": 10.692}, "sites": [["Pd", "2e", 0, 0.5, 0.5], ["Pd", "2g", 0, 0, 0.3173], ["Pd", "4i", 0, 0.5, 0.1317], ["Zn", "2h", 0.5, 0.5, 0.3182], ["P", "1a", 0, 0, 0]], "relaxed_in": "r²SCAN", "starting_structure": "a calculated one, made by putting other elements into a structure from the Materials Project or the Crystallography Open Database and relaxing it with the learned potential PET-OMat"}, "values": {"plasma_frequency_eV": 4.4, "rms_fermi_velocity_1e5_m_per_s": 4.5, "resistivity_times_mean_free_path_1e-16_ohm_m2": 13.4, "lowest_plasma_frequency_eV": 4.26, "highest_plasma_frequency_eV": 4.48, "resistivity_times_mean_free_path_along_best_axis_1e-16_ohm_m2": 13.2, "resistivity_times_mean_free_path_along_worst_axis_1e-16_ohm_m2": 13.7}, "ground_state": {"method": "r²SCAN", "program": "dft", "energy_above_hull_meV_per_atom": 26, "magnetic_order": "none"}, "notes_on_the_results": {"notes": ["The plasma frequency is 4.48 eV in the ab plane and 4.26 along c, with a root mean square of 4.40. On their own k-mesh, these sums have 0.54 states per eV and atom at the Fermi level.", "The resistivity times λ is 13.2 × 10⁻¹⁶ Ω m² in the ab plane and 13.7 along c, with a harmonic mean of 13.4."]}, "run_times": {"this_property": ["r²SCAN single point with band energies (11 atoms, 294 k-points, bands at 56 k-points): 16 s on 4 vCPUs (AMD EPYC).", "r²SCAN single point with band energies, 6 runs (11 atoms, 294 k-points): from 9 s (bands at 140 k-points) to 21 s (bands at 819 k-points) on 16 vCPUs (AMD EPYC), summing to 1.7 min.", "BoltzTraP2, band interpolation and Boltzmann transport, 4 runs (11 atoms, 9 bands): from 7 s (140 irreducible k-points) to 13 s (819 irreducible k-points) on 4 vCPUs (AMD EPYC), summing to 36 s.", "Together these used 31 vCPU-minutes."]}}